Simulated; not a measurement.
{"formula": "RhPt3Si4", "space_group": "Pm", "property": "optical response and colour of a metal", "method": {"name": "r²SCAN", "program": "dft", "known_error": "In our tests on 21 metals, its reflectance near 633 nm missed the measured one by 4 percentage points in the median, but by 19 to 28 in copper, TiN and AuAl₂, and in an earlier test by 38 in VN."}, "notes": ["The spectrum is that of independent particles, without local fields or spin–orbit coupling. The free electrons' damping isn't calculated, but taken as 0.1 eV. The transitions between bands are smeared by 0.1 eV, and their lifetimes, which would smooth peaks and dips, are left out.", "A reflectance is a flat surface's at normal incidence, and the colour is that of its mirror reflection in daylight. They and ε are means over polarisations. The film is free-standing and has that mean ε, and the sunlight is AM1.5G. The sphere is far smaller than the wavelength, and a value for a range is a mean over photon energy.", "The lowest plasmon is taken as the first energy at which ε₁ rises through zero with an ε₂ under 2, or under 5 if that zero is sharp. The strongest peak of energy loss can lie far higher. Over 8 eV ε₁ often grazes zero, so the plasmon can be many eV wide, and another zero could have counted. Its energy hasn't been tested against measurement."], "values": {"unscreened_plasma_energy_of_free_electrons_eV": 4.38, "least_unscreened_plasma_energy_over_polarisations_eV": 3.87, "polarisation_of_plasmon_and_onset": "in the direction in which the crystal conducts best", "lowest_plasmon_eV": 20.31, "interband_onset_eV": null, "reflectance_percent": {"450 nm": 45, "550 nm": 42, "633 nm": 42, "650 nm": 42}, "permittivity_at_633_nm": {"ε1": 12, "ε2": 13}, "interband_ε2": {"0.5 eV": 13, "0.75 eV": 5.4, "1 eV": 4.6, "1.25 eV": 5.9, "1.5 eV": 8.7, "2 eV": 13, "3 eV": 18, "5 eV": 13}, "colour_CIELAB": {"L*": 71, "a*": 1, "b*": -3, "C*": 3}, "sunlight_absorbed_by_an_opaque_piece_percent": 54, "daylight_through_a_10_nm_film_percent": 30, "width_of_hyperbolic_range_eV": 0.03, "absorption_of_a_small_sphere_in_water_um2_per_um3": {"400 to 700 nm": 8.7, "700 to 1350 nm": 6.6}, "mean_interband_ε2_from_800_to_2500_nm": 6.6}, "structure": {"cell": {"a": 5.514, "b": 3.553, "c": 6, "beta": 90.31}, "sites": [["Rh", "1a", 0, 0, 0], ["Pt", "1a", 0.4992, 0, 0.1079], ["Pt", "1b", 0.493, 0.5, 0.499], ["Pt", "1b", 0.9945, 0.5, 0.6117], ["Si", "1a", 0.3144, 0, 0.7271], ["Si", "1a", 0.826, 0, 0.3779], ["Si", "1b", 0.1707, 0.5, 0.219], ["Si", "1b", 0.6844, 0.5, 0.8892]], "relaxed_in": "r²SCAN", "starting_structure": "a guess, made by putting other elements into another crystal's structure, and relaxing or resizing it with learned potentials"}, "ground_state": {"method": "r²SCAN", "program": "dft", "energy_above_hull_meV_per_atom": 0, "magnetic_order": "none"}, "notes_on_the_results": {"notes": ["The free electrons' plasma energy is 4.38 eV (5.1 along b, 4.1 along a and 3.9 along c). The plasmon is given for light polarised in the direction in which the crystal conducts best. That polarisation's ε₁ first rises through zero at 1.24 eV, but with an ε₂ of 6.6 that is too damped to count as a plasmon. The lowest zero that is sharp, or has little loss, is the plasmon at 20.31 eV.", "Up to 8 eV, the mean ε₂ of the transitions between bands has a local peak of 18 at 3.1 eV. For light polarised in the direction in which the crystal conducts best, the ε₂ of the transitions between bands is already over 1 at 0.3 eV, the lowest energy that is looked at, so no onset is given. A clear window, in which it stays under 1 just above the plasmon, is looked for only where the plasmon lies under 5 eV.", "At 633 nm, depending on the polarisation, the reflectance runs from 39 to 46%, a contrast of 7 points.", "Between 0.5 and 5 eV, a small sphere of it in water absorbs with its most prominent peak at 0.90 eV, where its cross-section for each volume is 11 μm² per μm³ and ε is −3.2 + 5.0i for the polarisation that absorbs most. By 5 eV that cross-section has risen further, to 37. The sphere's plasmon needs ε₁ near −3.5 and a small ε₂.", "From 5.53 eV to 7.14 eV, ε₁ is negative for one polarisation and positive for another, and that is the widest of several such stretches. But to count as hyperbolic it has to be larger in size than ε₂ in both, and no such range is 0.05 eV wide. Within that stretch it comes nearest at 5.92 eV, where ε is −0.76 + 11i at 16° from c and 1.1 + 8.0i along b."]}, "run_times": {"this_property": ["r²SCAN single point with independent-particle optics (8 atoms, 480 k-points, 120-point k-mesh for the optics, 102 bands, k·p interpolation between the k-points): 86 s on 4 vCPUs (AMD EPYC)."]}}